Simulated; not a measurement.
{"formula": "GaTe", "space_group": "C2/m", "property": "relaxed structure and formation energy", "method": {"name": "r²SCAN+rVV10", "program": "dft", "known_error": "On layered crystals in our tests, it missed measured formation enthalpies by 0.08 eV per atom and volumes by 1.9% on average. Its competing phases and elements may have used any of our builds. Put on one zero, their energies agreed within 0.13 meV per atom in nine of ten, but about one magnetic run in fifty ended in another state."}, "notes": ["A learned potential took the relaxation's first steps, and DFT finished it. No distortion of lower symmetry was looked for, except any that an order of spins or orbitals brings, so the crystal may be unstable against one.", "The values with spin–orbit coupling rest on a further run, with no atom moved. All the others leave it out.", "The hull is built from a list of measured and predicted phases of these elements, in the same method. Most of those were relaxed by a learned potential and then loosely by DFT, which in a few left the potential's cell as it was.", "A crystal with this formula and space group has been made, but this one began from another, predicted structure, and needn't have the same arrangement of atoms.", "The formation energy is relative to α-Ga and trigonal Te."], "caution": "Some of these results are doubtful; see the notes after them.", "values": {"formation_energy_eV_per_atom": -0.328, "energy_above_hull_meV_per_atom": 88, "cohesive_energy_eV_per_atom": 3.1, "band_gap_eV": 0.16, "gap_is_direct": false, "least_direct_gap_eV": 0.98, "density_g_per_cm3": 5.1, "volume_Å3_per_atom": 32.15, "magnetic_order": "none", "formation_energy_with_spin_orbit_eV_per_atom": -0.321, "band_gap_with_spin_orbit_eV": 0.11, "least_direct_gap_with_spin_orbit_eV": 0.92, "dimensions_of_bonding": 2, "is_polar": false, "nearest_neighbours_Å": {"Ga–Ga": 2.43, "Ga–Te": 2.68}, "neighbours": {"Ga": "1 Ga at 2.43 Å and 3 Te (2 at 2.68 and 1 at 2.71 Å) [GaTe₃, with angles of 99°]", "Te": "3 Ga (2 at 2.68 and 1 at 2.71 Å)"}, "lowest_mixture_of_other_formulas": [{"formula": "Ga7Te10", "space_group": "R32", "share_of_atoms": 0.85, "formation_energy_eV_per_atom": -0.388, "structure_is_from": "the Materials Project"}, {"formula": "Ga", "share_of_atoms": 0.15}], "energy_above_that_mixture_meV_per_atom": 2}, "measured": ["Measured on GaTe (monoclinic layered, C2/m): band gap 1.66 eV (photoluminescence).", "Measured on GaTe (monoclinic, C2/m): density 5.44 g/cm³.", "Measured on GaTe (P63/mmc): smallest direct gap 1.45 eV (film, optical transmission)."], "structure": {"cell": {"a": 10.251, "b": 4.079, "c": 6.315, "beta": 103.07}, "sites": [["Ga", "4i", 0.1083, 0, 0.4527], ["Te", "4i", 0.3303, 0, 0.7817]], "relaxed_in": "r²SCAN+rVV10", "before_relaxation": {"source": "a calculated one from the Alexandria database", "space_group": "C2/m", "cell": {"a": 10.258, "b": 4.137, "c": 7.03, "beta": 101.96}, "sites": [["Ga", "4i", 0.1104, 0, 0.4561], ["Te", "4i", 0.3278, 0, 0.7588]]}}, "notes_on_the_results": {"notes": ["With a gap as narrow as this crystal's, r²SCAN+rVV10 can put the wrong valley lowest, as it does in Ge.", "Through its 3 Te, Ga shares edges with 2 Ga, and corners with 2 Ga (Ga–Te–Ga 99°).", "The strongest bonds, judged by their lengths, form layers, and the shortest contact between those is Te–Te at 3.92 Å.", "The crystal lies 88 meV per atom above another structure of this formula, a measured one (COD 2107252) in space group C2/m too but with its atoms arranged differently. That structure has a formation energy of −0.416 eV per atom and 30.4 Å³ per atom, and is listed with 12 atoms in its primitive cell. On its own mesh of k-points, that structure's gap is 1.3 eV in r²SCAN+rVV10.", "No moments survive from a start with parallel spins.", "The band gap is indirect, from the zone-boundary point k = (1, 0, 0) to the zone-boundary point k = (0, 0, 0.5). The least direct gap lies at a point near k = (0.76, 0, −0.14). Here k is in the reciprocal axes of the conventional cell.", "In r²SCAN+rVV10, a gap as narrow as this crystal's is often half the real one, or less."]}, "run_times": {"relaxation_and_ground_state": ["The learned potential PET-MAD, first guess at the structure, which DFT may not use (4 atoms): 13 s on 4 vCPUs (Intel Xeon).", "r²SCAN+rVV10 single point, 2 runs (4 atoms): 6 s (100 k-points) and 8 s (72 k-points, spin-polarised) on 4 vCPUs (AMD EPYC).", "r²SCAN+rVV10 relaxation, 2 runs (4 atoms, 162 k-points): 11 s (2 steps) and 23 s (9 steps) on 4 vCPUs (AMD EPYC).", "r²SCAN+rVV10 relaxation (4 atoms, 288 k-points, 7 steps): 13 s on 16 vCPUs (AMD EPYC).", "r²SCAN+rVV10 single point with band energies (4 atoms, 192 k-points, bands at 282 k-points): 6 s on 16 vCPUs (AMD EPYC).", "r²SCAN+rVV10 single point with band energies, 3 runs (4 atoms, 192 k-points): from 8 s (bands at 10 k-points) to 10 s (bands at 30 k-points) on 4 vCPUs (AMD EPYC), summing to 27 s.", "r²SCAN+rVV10+SOC single point with band energies (4 atoms, 100 k-points, bands at 11 k-points): 7 s on 16 vCPUs (AMD EPYC).", "Together these used 13 vCPU-minutes."]}}